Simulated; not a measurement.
{"formula": "BaSrMgAsP", "space_group": "Cmc2_1", "property": "surface energy and band edges", "of": {"face": "(0 0 1)", "terminations": ["Mg, with P at 0.61 Å beneath it as cut", "Sr, with Ba at 1.29 Å beneath it as cut"]}, "method": {"name": "r²SCAN+rVV10 on a slab", "program": "dft"}, "notes": ["The cut breaks 5.2 Sr–As (3.20 Å), 2.6 Ba–P (3.17 Å) and 2.6 Mg–As (2.80 Å) bonds per nm², for the two new faces together.", "The slab's two sides differ, so its energy and stress are their means, and any pair of numbers is in the order of the terminations.", "The slab is bare and stoichiometric. A learned potential (PET-OMat) chose its cut.", "The remaining notes are on the crystal's structure and ground state.", "The gap in r²SCAN+rVV10 is typically 20 to 30% too narrow, by our tests."], "caution": "Some of these results are doubtful; see the notes after them.", "structure": {"cell": {"a": 4.463, "b": 17.176, "c": 7.645}, "sites": [["Ba", "4a", 0, 0.2064, 0], ["Sr", "4a", 0, 0.0351, 0.3307], ["Mg", "4a", 0, 0.4073, 0.1768], ["As", "4a", 0, 0.442, 0.5344], ["P", "4a", 0, 0.1624, 0.5974]], "relaxed_in": "r²SCAN+rVV10", "starting_structure": "a calculated one from the Open Quantum Materials Database", "slab": {"atoms": 30, "thickness_A": 22.9, "surface_cell": {"a": 4.46, "b": 8.87, "gamma": 104.6}}}, "values": {"mean_surface_energy_J_per_m2": null, "ionisation_energy_eV": null, "electron_affinity_eV": null}, "ground_state": {"method": "r²SCAN+rVV10", "program": "dft", "energy_above_hull_meV_per_atom": 0, "magnetic_order": "none"}, "notes_on_the_results": {"notes": ["As cut, the slab has an electric field inside, from a polar cut or from charge that passes between its sides, and it wasn't relaxed. Another termination of this face needn't have one. Such a field tilts a slab's levels, and makes its energy depend on its thickness. So its figures are unreliable, and none is given as a value."], "on_the_method": {"known_error": "None applies, since it gives no value."}}, "run_times": {"this_property": ["The learned potential PET-OMat, first guess at the structure, which DFT may not use (10 atoms): 9 s on 4 vCPUs (AMD EPYC).", "The learned potential PET-OMat, screening and relaxations of candidate slabs, 5 runs (at most 128 atoms): from 28 s (1 face) to 3.9 min (13 faces) on 16 vCPUs, summing to 7.0 min.", "r²SCAN+rVV10 relaxation in a fixed cell, 7 runs (cell with vacuum): from 17 s (20 atoms, 12 k-points, 5 steps) to 7.9 min (80 atoms, 18 k-points, 7 steps) on 16 vCPUs (AMD EPYC), summing to 16 min.", "r²SCAN+rVV10 single point, 6 runs: from 10 s (10 atoms, 60 k-points) to 25 s (20 atoms, 15 k-points, cell with vacuum) on 4 vCPUs, summing to 1.7 min.", "r²SCAN+rVV10 single point, 21 runs: from 10 s (20 atoms, 36 k-points) to 4.9 min (80 atoms, 39 k-points, cell with vacuum) on 16 vCPUs (AMD EPYC), summing to 31 min.", "r²SCAN+rVV10 single point with band energies, 3 runs (cell with vacuum): from 53 s (30 atoms, 15 k-points, bands at 26 k-points) to 6.8 min (80 atoms, 39 k-points, bands at 15 k-points) on 16 vCPUs (AMD EPYC), summing to 11 min.", "r²SCAN+rVV10 single point with band energies, 2 runs (10 atoms, bands at 1 k-point): 8 s (36 k-points) and 10 s (48 k-points) on 4 vCPUs (Intel Xeon).", "HSE06 single point with band energies (10 atoms, 48 k-points, bands at 1 k-point): 34 s on 16 vCPUs (AMD EPYC).", "HSE06 single point, 3 runs (cell with vacuum): from 31 s (20 atoms, 6 k-points) to 4.6 min (60 atoms, 5 k-points) on 16 vCPUs (AMD EPYC), summing to 7.9 min.", "Together these used 20 vCPU-hours.", "These runs were for 6 cuts of its faces together."]}}